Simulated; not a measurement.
{"formula": "CuO", "space_group": "P4_2/mmc", "property": "a calculation that gave no result", "of": {"calculation": "a core-hole calculation", "settings": {"element": "O", "functional": "hse06"}}, "method": {"name": "a core-hole calculation in HSE06, for the crystal as relaxed in r²SCAN", "program": "dft"}, "notes": ["The remaining notes are on the crystal's structure and ground state.", "A real form can lie above another if it is made at high pressure or temperature. DFT can also misrank two forms, as r²SCAN puts rutile above anatase, and hcp Co above bcc.", "r²SCAN binds monovalent Cu in oxides too weakly against divalent Cu and the metal, by about 0.1 eV for each Cu atom in our test against measurement. So it makes Cu₂O unstable against CuO and Cu, though the real one is stable.", "r²SCAN can choose the wrong magnetic order, or give one to a crystal that really has none."], "caution": "The crystal's structure or ground state is in some doubt; see the notes after the results.", "structure": {"cell": {"a": 2.894, "c": 5.141}, "sites": [["Cu", "2c", 0, 0.5, 0], ["O", "2e", 0, 0, 0.25]], "relaxed_in": "r²SCAN", "starting_structure": "a measured one from the Crystallography Open Database"}, "ground_state": {"method": "r²SCAN", "program": "dft", "energy_above_hull_meV_per_atom": 9, "magnetic_order": "antiferromagnetic"}, "notes_on_the_results": {"notes": ["The DFT code gave no binding energy, since with the hole the supercell's moments or occupations changed by more than it allows for a hole.", "The remaining notes are on the crystal's structure and ground state.", "Its volume ends 6% larger than in the measured structure from which it began, which is beyond the usual error.", "The crystal's relaxation began in space group C2/c with 4 atoms in the primitive cell, and ended within 0.03 Å of the higher symmetry of space group P4_2/mmc.", "The crystal lies 9 meV per atom above another structure of this formula, one from the Materials Project in space group C2/c. That structure was calculated in its measured magnetic order, which our search of orders doesn't reach.", "Without a U, the gap in r²SCAN of a compound with moments on an open d shell can be several times too narrow."]}, "run_times": {"this_calculation": ["HSE06 single point (8 atoms, 72 k-points, spin-polarised): 15 s on 16 vCPUs (AMD EPYC).", "PBEsol+U DFPT permittivity and Born charges with their ground state (8 atoms, 392 k-points, 896-point k-mesh for the field's response in a reduced basis, spin-polarised): 9.5 min on 16 vCPUs (AMD EPYC).", "pydefect, image-charge correction: 3 s on 4 vCPUs (AMD EPYC).", "HSE06 ΔSCF core-level binding energy from a ground state and a core-hole run, with its final state rejected (72 atoms, 2×2×2 k-mesh, spin-polarised): 2.9 h on 32 vCPUs (AMD EPYC).", "Together these used 96 vCPU-hours."]}}